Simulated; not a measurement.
{"property": "adsorption energy", "adsorbate": "CF3", "adsorbate_name": "trifluoromethyl radical", "adsorbate_formula": "CF3", "surface": "bare Cu(111)", "series": ["Adsorption of CFx on bare Cu(111), changing the number of F", "Adsorption of CF3 on the close-packed faces of bare metals, changing the metal", "Adsorption of CF3 on the metals, nitrides and oxides that meet in selective deposition, changing the surface"], "definition": "The energy of the slab with one adsorbate, less those of the relaxed clean slab and the free adsorbate, so that a negative one means binding. It has no zero-point, thermal or spin–orbit term.", "method": "Plane-wave PAW DFT, with a dipole correction and Gaussian smearing of 0.2 eV, extrapolated to none. r²SCAN+rVV10 relaxed the slabs at a cutoff of 570 eV with a shifted 2×2 mesh, and their energies are single points with a shifted 4×4 mesh. rev-vdW-DF2 and vdW-DF2 each relaxed the lowest structure and its references again, with no search of its own (so a looser form may be lower in it) and with the slab scaled to its own lattice, at 510 eV (570 for vdW-DF2). The free adsorbate is in a box, at Γ with 0.01 eV of smearing. The DFT code's cutoffs are the middle of a smooth edge, and its single points have its search for lower electronic states. The slab's runs have no spin, and that with the adsorbate was tested for a magnetic state.", "slab": "The slab was cut from the bulk crystal, with 4 atomic layers. The lowest 2 are held at the bulk's places. Its cell has 64 Cu, and one adsorbate on one side, which is 1.14 per nm².", "search": "The learned potential PET-MAD with D3 and another learned potential proposed poses from 208 starts and 48 further moves. DFT took a few steps in 10 trials, and went on to relax 4. The search was for the whole molecule, and didn't look for its reactions, whose products may lie much lower. Starts were put in contact, so a barrier may lie between the gas and a structure here.", "known_errors": "Against 21 measured energies of atoms, CH₃, CO and NO on late transition metals, most at a higher coverage than ours, r²SCAN+rVV10 failed our check. It missed them by 0.55 eV on average (23% of their mean), always binding too strongly, and changes between like cases by 0.14 eV (38%). The other methods' errors in the energies were 20% in rev-vdW-DF2, 8% in vdW-DF2 and 8% in RPBE. For CO and NO alone r²SCAN+rVV10's error was 51%, and it put CO on another site on 4 of 5 metals where it is measured on top. None of those adsorbates had F. Against the RPA on its own structures, on Cu, Ru, Mo and TiN, r²SCAN+rVV10 bound molecules more strongly by 0.42 eV on average (44%, in 38 cases), and atoms and radicals by 0.45 eV (12%, in 17). rev-vdW-DF2 did so by 21% and 13%. In 70 random cases, two searches that were at least as thorough as this one differed by over 0.05 eV in five (by up to 1.2 eV, or about 50%), and in a sixth only one of them found a minimum with the molecule whole. So a lower structure is missed in a few per cent or more. In 25 cases, 1.3 to 2 times the area moved the energy by 0.02 eV on average (1%), and 0.19 at most. On ten metallic faces two more held layers moved CO's and O's energies by 0.06 eV on average (2%), and by 0.13 at most.", "adsorption_energy_eV": {"r²SCAN+rVV10": -1.66, "rev-vdW-DF2": -1.61, "vdW-DF2": -1.49}, "agreement": "The 3 functionals agree on the sign. They span 0.17 eV, or 10% of r²SCAN+rVV10's value.", "in_r²SCAN+rVV10": {"geometry": {"about": "A bond here is a distance within 0.4 Å of the sum of two covalent radii, or 0.3 Å with H.", "binding": "Its C is bonded to 1 Cu of the surface.", "bonds_to_the_surface": {"adsorbate C (which had bonds to 3 F) to surface Cu": {"ang": [1.97], "bond_index_ICOBI": [0.42]}}, "height_of_its_lowest_C_over_the_outermost_Cu_ang": 2.07, "its_most_changed_bonds_free_and_adsorbed_ang": {"C–F": [[1.32, 1.37], [1.32, 1.368], [1.32, 1.367]]}, "angles_free_and_adsorbed_deg": {"at its bonded C": [[111.2, 111.2, 111.2], [104.8, 104.8, 104.9]]}, "largest_move_in_the_slab_but_for_H_ang": {"Cu": 0.1}, "shortest_distance_to_its_periodic_images_ang": 8.22}, "parts_of_the_energy_eV": {"straining_the_slab": 0.03, "straining_the_adsorbate": 0.38, "joining_the_two_in_those_shapes": -2.07}, "rVV10's_term_within_the_whole_eV": -0.23, "bader_charges_e": {"net_on_the_adsorbate's_atoms": -0.49, "at_its_closest_bonds_before_and_after": {"adsorbate C (which had bonds to 3 F)": [1.99, 1.57], "surface Cu": [-0.03, 0.12]}}, "dipole_of_the_free_adsorbate_debye": 0.27, "work_function_clean_and_covered_eV": [4.93, 5.47], "d_band_centre_of_the_clean_site_from_the_fermi_level_eV": {"Cu": -2.6}, "moments_muB": {"free_adsorbate": 1.0, "clean_slab": 0.0, "slab_with_the_adsorbate": 0.0, "of_which_on_the_adsorbate_by_hirshfeld": 0.0}, "vibrations": {"about": "Harmonic and unscaled. The slab is fixed but for atoms bonded to the adsorbate (unless 6.5 or more times as heavy as their partner), so some modes are partly the slab's. The zero-point change is with all of it fixed. The adsorbed list has only modes with over 12% of their kinetic energy on the adsorbate. Modes against the surface are rough, and those under 100 cm⁻¹ aren't listed.", "free_per_cm": [1230, 1227, 1079, 700, 505, 505], "adsorbed_per_cm": [1027, 971, 966, 690, 495, 494, 287, 213, 209, 134, 134, 100], "change_of_zero_point_energy_on_adsorption_eV": 0.0}, "structure": {"about": "In Å, from the slab's nearest atom, with z along the outward normal.", "cell_ang": [[10.07, 0.0, 0.0], [-5.035, 8.721, 0.0], [0.0, 0.0, 23.0]], "adsorbate": ["C -0.02 0.02 1.97", "F -1.28 0.07 2.51", "F 0.56 -1.08 2.54", "F 0.63 1.09 2.51"], "nearest_atoms_of_the_slab": ["Cu 0.00 0.00 0.00", "Cu -2.54 0.00 -0.10", "Cu 1.26 2.20 -0.11", "Cu 1.26 -2.19 -0.11", "Cu -1.27 2.20 -0.12", "Cu -1.27 -2.20 -0.12", "Cu 2.53 0.00 -0.12", "Cu -3.78 2.19 -0.11", "Cu 3.78 2.19 -0.11", "Cu 0.00 4.37 -0.11"]}}, "as_the_other_functionals_relaxed_it": {"rev-vdW-DF2": {"lattice_longer_by_percent": 1.3, "bond_from_its_C_to_Cu_ang": 1.99}, "vdW-DF2": {"lattice_longer_by_percent": 5.4, "bond_from_its_C_to_Cu_ang": 2.03}}, "orbital_levels_from_the_vacuum_eV": {"about": "An empty level within 1.2 eV of the vacuum is left out.", "r²SCAN+rVV10": {"free_adsorbate": {"highest_filled": -6.77, "lowest_empty": -2.92}}}, "runs_below": "They are those on the slab with its adsorbate, and any that ran out of memory. The references' had like inputs, and are left out with their warnings. The first steps were stopped after six on purpose, which the DFT code can call a failure.", "run_times": ["relaxations with a learned potential, and not DFT (68 atoms): 13 s on one shared H100.", "search for poses with the learned potential PET-MAD-S 1.6.0 and D3 (68 atoms): 647 s on 16 vCPUs (AMD EPYC).", "r²SCAN+rVV10 first steps from several poses in the DFT code, 3 runs (68 atoms): 253 to 933 s each on 8 vCPUs (AMD EPYC).", "r²SCAN+rVV10 relaxation, 2 runs (68 atoms): 164 to 242 s each on 8 vCPUs (AMD EPYC).", "r²SCAN+rVV10 forces at displaced structures, for vibrations, in the DFT code (68 atoms): 1,849 s on 8 vCPUs (AMD EPYC).", "r²SCAN+rVV10 single point (68 atoms): 1,190 s on 16 vCPUs (AMD EPYC).", "r²SCAN+rVV10 single point (68 atoms): 477 s on 8 vCPUs (AMD EPYC).", "rev-vdW-DF2 relaxation (68 atoms): 149 s on 8 vCPUs (AMD EPYC).", "rev-vdW-DF2 single point (68 atoms): 86 s on 16 vCPUs (AMD EPYC).", "vdW-DF2 relaxation (68 atoms): 177 s on 8 vCPUs (Intel Xeon).", "vdW-DF2 single point (68 atoms): 72 s on 16 vCPUs (AMD EPYC)."]}